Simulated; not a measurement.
{"formula": "CrSi2", "space_group": "P6_222", "property": "piezoelectric response", "method": {"name": "r²SCAN, from the Berry phases and stresses of strained cells, the Born charges and the vibrations at Γ, at 0 K", "program": "dft", "known_error": "In our tests of r²SCAN on three crystals like wurtzite, d₃₃ was 2 to 20% from the measured one, and a soft crystal's coefficients, or those whose electrons' and atoms' parts largely cancel, can be much further off."}, "notes": ["The coefficients are the independent ones of one domain, in Voigt's notation, with x along a and y in the plane of a and b. e is for a held strain, and d for a free crystal.", "The remaining notes are on the crystal's structure and ground state.", "A real form can lie above another if it is made at high pressure or temperature. DFT can also misrank two forms, as r²SCAN puts rutile above anatase, and hcp Co above bcc.", "r²SCAN puts the magnetic metals Cr, Fe and Co too low in energy beside many of their compounds, so one that has been made can seem unstable, most of all where that element is among its competing phases.", "In an intermetallic compound, boride, carbide or silicide of a transition metal, the gap in r²SCAN can be too wide as well as too narrow."], "caution": "The crystal's structure or ground state is in some doubt; see the notes after the results.", "structure": {"cell": {"a": 4.365, "c": 6.314}, "sites": [["Cr", "3c", 0.5, 0, 0], ["Si", "6i", 0.1661, 0.3322, 0]], "relaxed_in": "r²SCAN", "starting_structure": "a measured one from the Crystallography Open Database"}, "values": {"largest_longitudinal_e_C_per_m2": 0.0, "largest_longitudinal_d_pC_per_N": 0.0, "largest_shear_d_pC_per_N": 1.6, "size_of_hydrostatic_d_pC_per_N": 0.0, "largest_longitudinal_g_mV_m_per_N": 0.0, "largest_thickness_coupling_k2_percent": 0.0, "largest_shear_thickness_coupling_k2_percent": 0.0, "largest_clamped_film_e31f_C_per_m2": 0.26, "largest_harvesting_figure_GPa": 0.1, "e_C_per_m2": {"e14": -0.26}, "d_pC_per_N": {"d14": -1.6}, "elastic_constants_GPa": {"C11": 453, "C12": 71.6, "C13": 112, "C33": 455, "C44": 169}}, "measured": ["Measured: C11 372.2 GPa (single crystal).", "Measured: C12 45.3 GPa (single crystal).", "Measured: C13 82.6 GPa (single crystal).", "Measured: C33 385.2 GPa (single crystal).", "Measured: C44 149.1 GPa (single crystal)."], "ground_state": {"method": "r²SCAN", "program": "dft", "energy_above_hull_meV_per_atom": 21, "magnetic_order": "none"}, "notes_on_the_results": {"notes": ["Its symmetry allows a shear response alone, and no longitudinal one. Of e₁₄, −0.21 comes from the electrons with the atoms held, and −0.05 from the atoms' shifts, to which the vibration at 323 cm⁻¹ (60% Cr and 40% Si, by kinetic energy) gives −0.42.", "A plate's most nearly longitudinal thickness vibration has a coupling k² of under 0.1%, however the plate is cut. A shear thickness vibration's k² is under 0.1% in any cut.", "In a film that its substrate holds in the plane, the transverse coefficient e₃₁,f, which is the charge on its faces for a stretch in the plane, is up to 0.26 C/m² in size, with the film's normal along any direction normal to c. The harvesting figure e₃₁,f²/ε is up to 0.1 GPa, with the normal along any direction normal to c, where the film's relative permittivity is 56.5.", "The largest shear coefficient of any cut is 1.6 pC/N in size, with the field along any direction normal to c, and the shear in the plane normal to the field. The crystal isn't polar, so an equal pressure on all sides gives no polarisation.", "The remaining notes are on the crystal's structure and ground state.", "The crystal lies 21 meV per atom above another structure of this formula, one from the Materials Project in space group I4/mmm."]}, "run_times": {"this_property": ["r²SCAN DFPT Γ-point phonons, permittivity and Born charges with their ground state (9 atoms, 486 k-points, 600-point k-mesh for the field's response in a reduced basis): 4.7 min on 16 vCPUs (Intel Xeon).", "r²SCAN single point with Berry-phase polarisation, 3 runs (9 atoms, 847 k-points): 41 to 43 s each on 4 vCPUs (Intel Xeon), summing to 2.1 min.", "r²SCAN single point with Berry-phase polarisation, 2 runs (9 atoms, 847 k-points): 15 to 31 s each on 16 vCPUs (AMD EPYC).", "Together these used 96 vCPU-minutes."]}}